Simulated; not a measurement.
{"formula": "AgMn4O8", "space_group": "I4/m", "property": "electric field gradients and quadrupole couplings", "method": {"name": "r²SCAN+U (U = 1.7 eV on Mn)", "program": "dft", "known_error": "In our tests on 74 crystals, none a known magnet or with a U, 83 quadrupole couplings lay typically 10% from the measured ones, but small ones can be far off, and in four salts with nearly degenerate d orbitals Fe's Mössbauer splittings were mostly 1.6 to 3 times too large."}, "notes": ["The gradients are for atoms at rest. Vzz is the tensor's principal value of largest size. A coupling is the size of eQVzz/h, for the isotope's tabulated quadrupole moment Q (Stone, IAEA, INDC(NDS)-0833, 2021). A site's number counts its element's sites in the structure's order.", "The gradients are those of the magnetic state, whose order, uneven filling of the orbitals or slight distortion can give a site a gradient or an asymmetry that the structure's symmetry forbids. Where it makes a site's atoms differ, the largest is given. An NQR line leaves out the hyperfine field of that order, which would split it.", "The remaining notes are on the crystal's structure and ground state.", "r²SCAN+U can choose the wrong magnetic order, or give one to a crystal that really has none."], "caution": "Some of these results are doubtful; see the notes after them.", "values": {"sites": {"Ag": {"Vzz_1e21_V_per_m2": 15.3, "asymmetry": 0.0}, "Mn": {"Vzz_1e21_V_per_m2": 1.57, "asymmetry": 0.66, "Vzz_axis": "at right angles to c", "isotope": "55Mn", "quadrupole_coupling_size_MHz": 12.5, "highest_NQR_line_MHz": 3.51}, "O1": {"Vzz_1e21_V_per_m2": -0.85, "asymmetry": 0.04, "isotope": "17O", "quadrupole_coupling_size_MHz": 0.524, "highest_NQR_line_MHz": 0.157}, "O2": {"Vzz_1e21_V_per_m2": -10.9, "asymmetry": 0.22, "isotope": "17O", "quadrupole_coupling_size_MHz": 6.74, "highest_NQR_line_MHz": 2.0}}}, "structure": {"cell": {"a": 9.719, "c": 2.928}, "sites": [["Ag", "2a", 0, 0, 0], ["Mn", "8h", 0.1681, 0.3514, 0], ["O", "8h", 0.1519, 0.802, 0], ["O", "8h", 0.1635, 0.5449, 0]], "relaxed_in": "r²SCAN+U (U = 1.7 eV on Mn)", "starting_structure": "a calculated one from the Open Quantum Materials Database"}, "ground_state": {"method": "r²SCAN+U", "program": "dft", "energy_above_hull_meV_per_atom": 0, "magnetic_order": "ferromagnetic"}, "notes_on_the_results": {"notes": ["By Löwdin's projections, Mn's d orbitals hold 4.97 electrons, and dxy + dx²−y² − (dxz + dyz)/2 − dz² is −0.01, with z along the axis of Vzz. These counts move charge from anions to cations, so they compare only between sites with like neighbours, and to about 0.03 electron. A positive imbalance makes Vzz more positive, but uneven p orbitals, which aren't counted, often outweigh it.", "At Ag, O1 and O2, a coarser mesh of k-points may change the gradient by up to a quarter, or by 0.04 × 10²¹ V/m² where it is small.", "The remaining notes are on the crystal's structure and ground state.", "The electrons with a U may settle in several states, and this is the lowest that a search found in this cell.", "The crystal comes out as a metal with its U, which suits insulators: a U favours moments, and an order of charges or orbitals that would open a gap can be missed."]}, "run_times": {"this_property": ["r²SCAN+U single point with electric field gradients, 2 runs (13 atoms, spin-polarised): 28 s (625 k-points) and 48 s (1,536 k-points) on 16 vCPUs (AMD EPYC).", "r²SCAN+U single point (13 atoms, 768 k-points, spin-polarised): 38 s on 16 vCPUs (AMD EPYC).", "Together these used 30 vCPU-minutes."]}}